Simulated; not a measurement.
{"material": "amorphous SiO₂/largely crystalline HfO₂ with an oxide layer of 75% Sc and 25% Zr", "family": "dipole layers between amorphous silica and largely crystalline hafnia", "design": {"dopant": "Sc", "codopant": "Zr", "share": 25}, "added_cations_1e14_per_cm2": {"Sc": 5.44, "Zr": 1.81}, "method": "Learned potentials made this structure. NEP89 quenched the two films, and PET-MAD relaxed them, and then, with every mass set to 25 u, melted the middle of the stack at 5000 K, held it at 3200 K for 4.5 ps, cooled it to 1400 K in 9 ps and then to 100 K, and relaxed it. r²SCAN at 500 eV (PAW, Γ point, dipole correction) then relaxed it for up to 12 steps, towards 0.12 eV/Å. Atoms tagged 0 stayed where the potentials put them, and those tagged 2 moved as one body. The undoped stacks' and crystalline oxides' values were calculated beforehand in the DFT code, with the same PAW files. A threshold shift is the vacuum step of a blank, which is the same stack with a layer of HfO₂, less this stack's.", "check_against_measurements": "This method missed its check: for six elements, differences between mean shifts were 0.32 V off, where 0.25 was allowed and predicting no change gives 0.44. That supports a large change's direction, and not its size. The other quantities are unchecked. Measured with Sc alone, in other stacks: −0.05 V for a whole film of its oxide, with fixed charge taken out (Adachi et al., ECS Transactions 11(4), 157, 2007). No measured shift was compared for Zr.", "limits": "There is no silicon channel, gate metal or fixed charge, and the layer was put at the interface by hand. The potentials have no explicit long-range electrostatics. PET-MAD's energies favour large dipoles more than r²SCAN's do, so it probably exaggerates differences between layers. The slab's free faces can set its gap. The melt's height is fixed by an assumed volume for each oxide, which the added thickness mostly repeats.", "note": "This is one small glass. Its step scatters from glass to glass by 0.6 to 1.2 V, depending on the layer, so only the mean of many is a prediction. A state's shares are as the DFT code divides it among the atoms, and another division would give other shares.", "zero_of_the_shifts": "The blank only adds HfO₂ to HfO₂, which should shift nothing, yet its vacuum step lies 0.26 ± 0.05 V from that of the stack with no layer, for an unknown cause. So the zero of these shifts is unsure by about that much, and those from the blank were mostly more negative than the measured ones. This layer's mean shift is negative from the blank and positive from the stack with no layer, so the calculation doesn't show which way it moves a threshold.", "threshold_shift_of_all_cells_V": {"mean": -0.124, "standard_error": 0.065, "cells": 127, "mean_from_the_stack_with_no_layer": 0.14}, "r2SCAN": {"vacuum_step_hafnia_less_silica_eV": -1.013, "slab_gap_eV": 4.034, "highest_filled_state_shares": {"O": 0.95, "Si": 0.03, "Hf": 0.01, "Zr": 0.0, "Sc": 0.01}, "lowest_empty_state_shares": {"O": 0.16, "Si": 0.02, "Hf": 0.01, "Zr": 0.0, "Sc": 0.81}, "threshold_shift_V": -0.809, "largest_force_left_eV_per_angstrom": 0.113, "dopants": {"Sc": {"effective_coordination_number": 4.71, "oxygen_bond_angstrom": 2.074, "share_of_its_oxygens_on_Si": 0.65, "share_of_its_oxygens_on_Hf": 0.54}, "Zr": {"effective_coordination_number": 5.7, "oxygen_bond_angstrom": 2.113, "share_of_its_oxygens_on_Si": 0.45, "share_of_its_oxygens_on_Hf": 0.73}}, "Si_O_Si_bridges": 36, "oxygens_on_one_Si": 24, "O_O_bonds": 0}, "structure_from_the_learned_potentials": {"cell_angstrom": [10.5, 10.5, 29.0], "elements": "O O Si O O O O O O Si Si Si Si O O Si O Si O O O Si Si O O Si O O Si O O O O Si O Si Si O O Si O O O O O O O O Si O O O Si O O O O Si Si Si Si O Si Si O O O O O Si O O Hf O O Hf O Hf Hf O O O Hf Hf O O Hf O Hf O Hf O O O Hf O Hf O O O O O Hf O O O O O O O O O O O O O O O O Hf O O Hf Hf O O O Hf O O Hf Hf O O O Hf O O Hf Hf O Hf Hf Hf Zr O Sc Sc Sc O O Sc O O O O O O O O O Sc O Sc Zr", "tags": "110010010100100011101110111010101001111001101001011001010110000100111010212121212121211122222212111112212222111211112111111211222211222212212122111111111111111111111", "positions_angstrom": [[2.895, 4.484, 9.517], [4.655, 8.39, 10.048], [0.344, 5.976, 6.296], [9.718, 9.804, 5.484], [5.033, 2.383, 13.13], [4.152, 6.838, 7.983], [7.251, 0.693, 5.369], [9.25, 4.915, 12.139], [0.529, 8.757, 7.603], [9.324, 0.215, 11.113], [0.458, 9.596, 8.975], [3.5, 6.407, 6.556], [5.323, 4.52, 16.448], [6.832, 5.11, 6.846], [0.654, 3.058, 8.027], [5.507, 4.121, 6.714], [6.718, 10.133, 9.886], [3.117, 5.008, 13.007], [8.18, 5.367, 9.358], [6.113, 8.684, 7.988], [1.055, 2.81, 10.391], [5.32, 3.398, 11.932], [9.839, 5.724, 13.446], [4.323, 5.068, 6.099], [4.016, 10.376, 14.345], [5.29, 9.582, 13.804], [1.75, 3.005, 18.327], [5.189, 3.599, 8.222], [1.356, 2.021, 8.996], [5.562, 2.706, 5.842], [4.579, 4.823, 12.299], [8.28, 10.356, 7.572], [9.62, 9.526, 9.954], [6.818, 10.139, 8.255], [4.544, 0.043, 5.452], [3.94, 3.238, 9.236], [1.156, 10.393, 13.264], [5.318, 9.352, 12.143], [0.455, 5.568, 10.151], [5.759, 1.071, 6.006], [3.595, 9.379, 7.603], [5.705, 2.95, 16.509], [6.859, 3.6, 11.564], [9.48, 6.137, 7.225], [1.873, 1.293, 13.522], [8.721, 3.647, 7.576], [3.735, 7.748, 5.594], [1.657, 8.929, 9.913], [0.486, 8.895, 5.969], [8.994, 1.668, 10.535], [3.033, 4.048, 14.34], [1.92, 6.02, 6.773], [4.563, 8.34, 8.407], [2.811, 6.645, 12.977], [1.916, 9.595, 5.524], [4.593, 2.765, 10.61], [0.292, 7.362, 5.399], [6.216, 8.873, 10.853], [8.025, 10.216, 13.76], [8.717, 0.44, 6.1], [3.476, 9.358, 5.974], [0.119, 4.393, 5.817], [10.071, 3.192, 6.811], [1.533, 4.41, 10.477], [9.642, 1.796, 6.099], [0.574, 0.648, 8.599], [5.485, 8.132, 14.42], [2.966, 1.999, 8.721], [2.122, 9.119, 12.794], [8.234, 5.179, 7.713], [7.327, 7.73, 10.979], [5.866, 0.78, 7.602], [6.666, 5.95, 22.105], [10.492, 7.536, 15.966], [4.917, 7.063, 21.814], [6.885, 6.953, 18.241], [6.665, 4.576, 23.577], [5.006, 4.487, 19.586], [1.419, 3.286, 23.205], [4.956, 7.696, 18.14], [3.168, 4.577, 23.576], [6.617, 0.487, 19.846], [8.418, 8.536, 23.201], [10.261, 1.968, 18.052], [1.42, 9.791, 21.618], [0.147, 0.169, 12.048], [8.42, 4.247, 19.517], [8.525, 5.537, 17.904], [3.166, 5.95, 22.102], [3.167, 9.826, 23.577], [10.167, 0.703, 22.101], [10.167, 4.579, 23.577], [3.167, 2.136, 23.631], [6.667, 7.386, 23.63], [1.263, 9.636, 19.481], [1.419, 4.54, 21.621], [1.445, 7.605, 14.337], [1.308, 5.646, 17.614], [5.947, 5.467, 15.345], [10.448, 3.572, 16.565], [6.741, 5.813, 20.029], [8.415, 4.541, 21.622], [8.418, 3.286, 23.204], [2.55, 8.286, 18.862], [10.167, 2.138, 23.629], [3.166, 7.385, 23.627], [4.917, 1.814, 21.814], [10.167, 7.389, 23.629], [6.65, 3.257, 19.844], [1.232, 0.417, 17.916], [8.704, 5.735, 14.642], [8.416, 9.79, 21.617], [6.938, 8.544, 19.449], [10.118, 0.618, 19.973], [0.645, 9.556, 14.602], [3.206, 0.228, 19.909], [8.417, 7.065, 21.813], [3.744, 4.916, 16.848], [7.788, 7.847, 16.673], [3.583, 1.805, 14.321], [3.169, 5.49, 19.809], [8.274, 2.561, 18.124], [6.29, 1.956, 18.272], [6.667, 0.7, 22.104], [10.177, 3.232, 19.627], [4.968, 0.324, 17.868], [10.166, 9.829, 23.57], [1.418, 8.536, 23.201], [4.917, 9.788, 21.62], [1.419, 1.817, 21.814], [8.581, 9.794, 19.455], [1.228, 4.64, 19.48], [4.918, 4.538, 21.619], [6.668, 2.136, 23.63], [6.668, 9.827, 23.576], [4.918, 8.534, 23.203], [4.437, 2.743, 18.891], [8.417, 1.817, 21.813], [3.167, 0.7, 22.105], [3.093, 6.877, 17.574], [1.417, 7.066, 21.812], [5.007, 9.554, 19.367], [10.166, 5.951, 22.105], [4.918, 3.285, 23.203], [9.892, 5.594, 16.424], [2.922, 2.101, 16.179], [2.03, 3.887, 16.246], [7.018, 7.07, 14.882], [2.829, 8.165, 11.273], [8.157, 10.252, 12.147], [10.08, 8.556, 19.293], [9.222, 6.618, 10.811], [10.118, 5.678, 20.037], [8.972, 0.02, 17.576], [0.653, 5.498, 14.459], [6.516, 0.098, 14.138], [8.291, 8.664, 14.268], [10.235, 7.137, 12.718], [2.73, 7.524, 15.803], [1.962, 4.445, 12.026], [9.031, 0.471, 14.753], [8.512, 3.578, 10.695], [5.914, 5.132, 17.876], [3.078, 1.424, 18.088], [9.392, 9.291, 15.938]]}, "structure_after_r2SCAN": {"cell_angstrom": [10.5, 10.5, 29.0], "elements": "O O Si O O O O O O Si Si Si Si O O Si O Si O O O Si Si O O Si O O Si O O O O Si O Si Si O O Si O O O O O O O O Si O O O Si O O O O Si Si Si Si O Si Si O O O O O Si O O Hf O O Hf O Hf Hf O O O Hf Hf O O Hf O Hf O Hf O O O Hf O Hf O O O O O Hf O O O O O O O O O O O O O O O O Hf O O Hf Hf O O O Hf O O Hf Hf O O O Hf O O Hf Hf O Hf Hf Hf Zr O Sc Sc Sc O O Sc O O O O O O O O O Sc O Sc Zr", "tags": "110010010100100011101110111010101001111001101001011001010110000100111010212121212121211122222212111112212222111211112111111211222211222212212122111111111111111111111", "positions_angstrom": [[2.839, 4.519, 9.34], [4.671, 8.396, 10.031], [0.344, 5.976, 6.296], [9.718, 9.804, 5.484], [5.065, 2.737, 13.116], [4.152, 6.838, 7.983], [7.251, 0.693, 5.369], [9.236, 5.088, 12.061], [0.529, 8.757, 7.603], [9.277, 0.365, 10.93], [0.458, 9.596, 8.975], [3.5, 6.407, 6.556], [5.318, 4.931, 16.198], [6.832, 5.11, 6.846], [0.654, 3.058, 8.027], [5.507, 4.121, 6.714], [6.667, 10.18, 9.871], [3.107, 5.303, 12.776], [8.112, 5.44, 9.325], [6.113, 8.684, 7.988], [1.106, 2.856, 10.381], [5.312, 3.633, 11.82], [9.851, 5.957, 13.307], [4.323, 5.068, 6.099], [3.93, 10.708, 14.201], [5.192, 9.866, 13.72], [1.786, 3.424, 18.122], [5.189, 3.599, 8.222], [1.359, 2.023, 8.996], [5.562, 2.706, 5.842], [4.562, 5.088, 12.061], [8.28, 10.356, 7.572], [9.576, 9.552, 9.898], [6.818, 10.139, 8.255], [4.544, 0.043, 5.452], [3.901, 3.269, 9.189], [1.102, 10.7, 13.098], [5.155, 9.468, 12.07], [0.292, 5.512, 9.925], [5.759, 1.071, 6.006], [3.595, 9.379, 7.603], [5.76, 3.386, 16.339], [6.842, 3.756, 11.393], [9.48, 6.137, 7.225], [1.785, 1.623, 13.312], [8.721, 3.647, 7.576], [3.735, 7.748, 5.594], [1.656, 8.966, 9.906], [0.486, 8.895, 5.969], [8.978, 1.786, 10.263], [2.995, 4.36, 14.102], [1.92, 6.02, 6.773], [4.563, 8.34, 8.407], [2.817, 6.939, 12.823], [1.916, 9.595, 5.524], [4.5, 2.88, 10.615], [0.292, 7.362, 5.399], [6.151, 8.946, 10.847], [7.943, 10.531, 13.569], [8.717, 0.44, 6.1], [3.476, 9.358, 5.974], [0.119, 4.393, 5.817], [10.071, 3.192, 6.811], [1.481, 4.491, 10.301], [9.642, 1.796, 6.099], [0.574, 0.648, 8.599], [5.431, 8.475, 14.435], [2.968, 1.99, 8.701], [2.09, 9.422, 12.707], [8.234, 5.179, 7.713], [7.27, 7.83, 11.062], [5.866, 0.78, 7.602], [6.711, 6.415, 21.865], [10.458, 7.897, 15.761], [4.962, 7.528, 21.574], [6.881, 7.402, 18.026], [6.709, 5.042, 23.338], [5.04, 4.926, 19.351], [1.463, 3.751, 22.966], [4.955, 8.179, 17.963], [3.212, 5.042, 23.336], [6.661, 0.937, 19.631], [8.462, 9.002, 22.961], [10.298, 2.389, 17.852], [1.464, 10.257, 21.379], [0.101, 0.373, 11.86], [8.464, 4.676, 19.304], [8.495, 5.94, 17.688], [3.21, 6.415, 21.863], [3.211, 10.292, 23.337], [10.212, 1.168, 21.861], [10.212, 5.045, 23.338], [3.212, 2.601, 23.392], [6.712, 7.851, 23.39], [1.292, 10.071, 19.248], [1.463, 5.006, 21.382], [1.396, 7.948, 14.194], [1.323, 6.044, 17.375], [5.942, 5.78, 15.026], [10.457, 3.956, 16.373], [6.769, 6.253, 19.788], [8.46, 5.006, 21.383], [8.462, 3.751, 22.965], [2.49, 8.673, 18.603], [10.212, 2.603, 23.39], [3.211, 7.851, 23.388], [4.962, 2.28, 21.575], [10.212, 7.854, 23.389], [6.679, 3.714, 19.598], [1.264, 0.846, 17.69], [8.722, 6.054, 14.494], [8.46, 10.256, 21.377], [6.982, 8.993, 19.215], [10.152, 1.07, 19.738], [0.563, 9.906, 14.44], [3.246, 0.643, 19.664], [8.461, 7.531, 21.574], [3.731, 5.315, 16.556], [7.778, 8.225, 16.436], [3.499, 2.136, 14.122], [3.208, 5.948, 19.542], [8.322, 2.984, 17.93], [6.34, 2.392, 18.051], [6.711, 1.166, 21.865], [10.222, 3.678, 19.417], [5.024, 0.757, 17.638], [10.211, 10.294, 23.331], [1.463, 9.001, 22.962], [4.961, 10.253, 21.38], [1.463, 2.283, 21.574], [8.614, 10.238, 19.237], [1.266, 5.072, 19.251], [4.963, 5.004, 21.38], [6.712, 2.601, 23.391], [6.712, 10.292, 23.336], [4.962, 8.999, 22.964], [4.469, 3.184, 18.674], [8.461, 2.282, 21.574], [3.211, 1.166, 21.866], [3.129, 7.282, 17.372], [1.461, 7.531, 21.573], [5.061, 10.013, 19.141], [10.211, 6.417, 21.866], [4.963, 3.75, 22.963], [9.896, 5.967, 16.265], [2.941, 2.505, 15.971], [2.032, 4.3, 16.002], [7.015, 7.389, 14.631], [2.931, 8.416, 11.294], [8.084, 10.538, 11.969], [10.103, 9.005, 19.076], [9.197, 6.742, 10.702], [10.164, 6.124, 19.79], [8.963, 0.43, 17.353], [0.671, 5.803, 14.324], [6.424, 0.396, 13.9], [8.25, 8.987, 14.05], [10.219, 7.338, 12.508], [2.706, 7.927, 15.612], [1.922, 4.782, 11.816], [8.915, 0.811, 14.57], [8.537, 3.703, 10.595], [5.846, 5.644, 17.612], [3.118, 1.86, 17.873], [9.323, 9.651, 15.75]]}, "run_times": ["melt and quench of 2 cells with the learned potential PET-MAD, 64 runs (165 atoms): 1,986 to 4,777 s each on 4 vCPUs (AMD EPYC, Intel Xeon).", "r²SCAN relaxation, 128 runs (165 atoms): 116 to 967 s each on 16 vCPUs (AMD EPYC, Intel Xeon).", "HSE06 single point, 4 runs (165 atoms): 430 to 681 s each on 16 vCPUs (AMD EPYC)."]}